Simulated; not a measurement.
{"formula": "CsTl2V3F12", "space_group": "R-3m", "property": "relaxed structure and formation energy", "method": {"name": "r²SCAN+U (U = 1 eV on V)", "program": "our DFT code", "known_error": "On oxides and halides with a U in our tests, it missed measured formation enthalpies by 0.03 eV per atom and volumes by 1% on average. Its competing phases and elements may have used any of our builds. Put on one zero, their energies agreed within 0.13 meV per atom in nine of ten, but about one magnetic run in fifty ended in another state."}, "notes": ["A learned potential took the relaxation's first steps, and DFT finished it. No distortion of lower symmetry was looked for, except any that an order of spins or orbitals brings, so the crystal may be unstable against one.", "The values with spin–orbit coupling rest on a further run, with no atom moved and the spins started along c. All the others leave it out. In our tests on six compounds, our DFT code and VASP differed by 0.01 eV per atom on average in the coupling's effect on the formation energy.", "The hull is built from a list of measured and predicted phases of these elements, in the same method. Most of those were relaxed by a learned potential and then loosely by DFT, which in a few left the potential's cell as it was.", "The energies of the metals with a U, and of O₂, F₂ and Cl₂, each have a shift that is fitted to measured formation enthalpies.", "In our tests on fluorides of Cr and Co, the method favoured the metal's higher valence by about 0.2 eV per metal atom, which bears on the energy above the hull.", "A label such as F1 counts that element's sites, in the structure's order.", "The formation energy is relative to bcc Cs, hcp Tl, V's fitted energy and F₂'s fitted energy.", "Our list of phases has no other structure of this formula, so none was compared.", "In our tests on five chlorides and bromides, the gap in r²SCAN with a U was up to 1.5 eV too narrow. We have tested no fluoride, whose gap may be several eV too narrow.", "r²SCAN+U can choose the wrong magnetic order, or give one to a crystal that really has none."], "caution": "Some of these results are doubtful; see the notes after them.", "structure": {"cell": {"a": 7.517, "c": 18.834}, "sites": [["Cs", "3a", 0, 0, 0], ["Tl", "6c", 0, 0, 0.3641], ["V", "9d", 0.5, 0, 0.5], ["F", "18h", 0.1241, 0.8759, 0.1481], ["F", "18h", 0.1331, 0.8669, 0.7357]], "relaxed_in": "r²SCAN+U (U = 1 eV on V)", "before_relaxation": {"source": "a calculated one from the Alexandria database", "space_group": "R-3m", "cell": {"a": 7.681, "c": 19.327}, "sites": [["Cs", "3a", 0, 0, 0], ["Tl", "6c", 0, 0, 0.3599], ["V", "9d", 0.5, 0, 0.5], ["F", "18h", 0.124, 0.876, 0.1499], ["F", "18h", 0.1366, 0.8634, 0.7357]]}}, "values": {"formation_energy_eV_per_atom": -2.937, "energy_above_hull_meV_per_atom": 23, "band_gap_eV": 1.37, "gap_is_direct": true, "least_direct_gap_eV": 1.37, "density_g_per_cm3": 4.99, "volume_Å3_per_atom": 17.07, "magnetic_order": "ferromagnetic", "kind_of_order_is_decided_in_this_method": false, "net_moment_μB_per_formula_unit": 6.0, "formation_energy_with_spin_orbit_eV_per_atom": -2.916, "band_gap_with_spin_orbit_eV": 1.37, "dimensions_of_bonding": 3, "is_polar": false, "nearest_neighbours_Å": {"V–F": 1.89, "Tl–F": 2.56, "Cs–F": 2.91}, "neighbours": {"Cs": "12 F (6 at 2.91 and 6 at 3.22 Å)", "Tl": "3 F at 2.56 Å [distorted TlF₃ trigonal pyramid]", "V": "6 F (2 at 1.89 and 4 at 1.98 Å) [VF₆ octahedron]", "F1": "2 V at 1.98 Å (143° apart) and 1 Cs at 3.22 Å", "F2": "1 V at 1.89 Å, 1 Tl at 2.56 Å (V–F–Tl 151°) and 1 Cs at 2.91 Å"}, "shortest_distances_of_other_pairs_Å": {"V–V": 3.76, "Cs–V": 3.82}, "lowest_mixture_of_other_formulas": [{"formula": "TlVF4", "space_group": "C2/c", "share_of_atoms": 0.667, "formation_energy_eV_per_atom": -2.828, "structure_is_by_analogy": true}, {"formula": "CsVF4", "space_group": "Pmmn", "share_of_atoms": 0.333, "formation_energy_eV_per_atom": -3.224, "structure_is_from": "the Materials Project"}], "energy_above_that_mixture_meV_per_atom": 23}, "notes_on_the_results": {"notes": ["Through its 3 F, Tl shares corners with 3 V. Through its 6 F, V shares corners with 2 Tl and 4 V (V–F–V 143°). That count leaves out Cs.", "The magnetic order is undecided, since the lowest states are too close to rank with confidence.", "Occupations of the d shells' natural orbitals, out of 1 for each spin, with U = 1 eV on V: V, majority 0.99 × 2, 0.22, 0.17, 0.12 and minority 0.19, 0.15, 0.09, 0.08, 0.06.", "The electrons with a U may settle in several states, and this is the lowest that a search found in this cell.", "The band gap is direct, at the zone-boundary point k = (0, 0, 1.5). Both edges of the gap belong to the majority spin. The valence bands are as high at a point near k = (0, 0, 0.83), to within 0.01 eV. Here k is in the reciprocal axes of the conventional cell."]}, "run_times": {"relaxation_and_ground_state": ["The learned potential PET-OMat, first guess at the structure, which DFT may not use (18 atoms): 8 s on 4 vCPUs (AMD EPYC).", "Our DFT code, r²SCAN+U single point, 9 runs: from 4 s (18 atoms, 3×3×3 k-mesh, light settings) to 22 s (18 atoms, 3×3×3 k-mesh, spin-polarised) on 4 vCPUs, summing to 1.9 min.", "Our DFT code, r²SCAN+U single point, 3 runs (36 atoms, 16 k-points, spin-polarised, light settings): 16 to 19 s each on 16 vCPUs, summing to 53 s.", "Our DFT code, r²SCAN+U search for the lowest filling of the orbitals, 2 runs (18 atoms, 2×2×2 k-mesh, spin-polarised, light settings): 20 s to 2.6 min each on 4 vCPUs (Intel Xeon).", "Our DFT code, r²SCAN+U relaxation, 5 runs (spin-polarised): from 9 s (18 atoms, 128 k-points, 2 steps) to 52 s (18 atoms, 128 k-points, 6 steps) on 16 vCPUs, summing to 2.1 min.", "Our DFT code, r²SCAN+U single point with band energies, 2 runs (18 atoms, 128 k-points, spin-polarised): 13 s (bands at 32 k-points) and 16 s (bands at 10 k-points) on 16 vCPUs (Intel Xeon).", "Our DFT code, r²SCAN+U single point with band energies (18 atoms, 3×3×3 k-mesh, bands at 7 k-points, spin-polarised): 34 s on 4 vCPUs (Intel Xeon).", "Our DFT code, r²SCAN+U+SOC single point with band energies (18 atoms, 3×3×3 k-mesh, bands at 7 k-points): 22 s on 16 vCPUs (Intel Xeon).", "Together these used 84 vCPU-minutes."]}}